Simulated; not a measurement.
{"formula": "MgZnSi2O6", "space_group": "Pbca", "property": "effective masses", "method": {"name": "r²SCAN without spin–orbit coupling or phonons, as the bare bands' conductivity masses, averaged over each edge's carriers at 300 K", "program": "The DFT code and BoltzTraP2 26.3.1", "known_error": "We have no test on bands as narrow as its holes', whose masses depend strongly on the functional, and whose real carriers often hop as small polarons, while in our tests the electrons' masses of 12 semiconductors were 8% off HSE06's."}, "notes": ["A carrier's mass is the harmonic mean over directions.", "The distance to the next band is the least at one k-point, among the states within 0.1 eV of the edge.", "A density-of-states mass gives the effective density of states at 300 K, and can lie under the conductivity mass where a band isn't parabolic.", "The remaining notes are on the crystal's structure and ground state.", "The gap in r²SCAN is typically 20 to 30% too narrow, by our tests."], "structure": {"cell": {"a": 5.269, "b": 18.148, "c": 9.032}, "sites": [["Mg", "8c", 0.1024, 0.1247, 0.1504], ["Zn", "8c", 0.1054, 0.1251, 0.4933], ["Si", "8c", 0.0797, 0.7251, 0.6624], ["Si", "8c", 0.2221, 0.027, 0.8347], ["O", "8c", 0.0755, 0.6856, 0.1673], ["O", "8c", 0.0907, 0.6879, 0.5007], ["O", "8c", 0.0679, 0.5523, 0.7097], ["O", "8c", 0.1598, 0.1948, 0.7412], ["O", "8c", 0.2021, 0.5677, 0.9868], ["O", "8c", 0.2206, 0.5628, 0.3356]], "relaxed_in": "r²SCAN", "starting_structure": "a calculated one from the Open Quantum Materials Database"}, "values": {"electron_mass_mₑ": 0.47, "electron_masses_by_direction_mₑ": {"along a": 0.44, "along b": 0.49, "along c": 0.5}, "electron_density_of_states_mass_mₑ": 0.47, "effective_density_of_conduction_states_at_300_K_per_cm3": 8.1e+18, "conduction_bottom_at": "Γ", "distance_to_the_next_conduction_band_eV": 0.35, "hole_mass_mₑ": 8.2, "hole_masses_by_direction_mₑ": {"along a": 5.9, "along c": 7.0, "along b": 19}, "hole_density_of_states_mass_mₑ": 6.9, "effective_density_of_valence_states_at_300_K_per_cm3": 4.5e+20, "valence_top_at": "Γ", "distance_to_the_next_valence_band_eV": 0.0}, "ground_state": {"method": "r²SCAN", "program": "dft", "energy_above_hull_meV_per_atom": 6, "magnetic_order": "none"}, "run_times": {"this_property": ["r²SCAN single point with band energies, 8 runs (80 atoms, 12 k-points): from 29 s (bands at 22 k-points) to 4.5 min (bands at 160 k-points) on 16 vCPUs (Intel Xeon), summing to 20 min.", "BoltzTraP2, band interpolation and Boltzmann transport (80 atoms, 16 bands, 265 irreducible k-points): 15 s on 4 vCPUs (Intel Xeon).", "Together these used 5.3 vCPU-hours."]}}